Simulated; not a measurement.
{"formula": "HfZrTiNi3PdAs4", "space_group": "Pm", "property": "Bader charges", "method": {"name": "r²SCAN, with Bader's analysis of the density", "program": "our DFT code", "known_error": "In our tests on over 100 crystals, our DFT code's and VASP's mean charges of an element differed by 0.01 e in the median, and by about 0.3 e at most, in perchlorates, where our DFT code's match a calculation with all the electrons."}, "notes": ["Sites are numbered by element in the order of the structure's list, and are given only where an element's atoms differ by 0.05 e or more.", "A Bader charge is not an oxidation state: in a salt it's usually smaller, and in an alloy it also counts how the atoms share the space.", "Our own script averages the atoms' charges, and gives any maximum of the density on a bond between two like atoms of a non-metal or metalloid to those atoms.", "Electrons between the atoms, as in an electride, count as an atom's unless the density has a maximum there.", "The values leave out spin–orbit coupling."], "caution": "The crystal's structure or ground state is in some doubt; see the notes after the results.", "values": {"mean_charges_e": {"Hf": 1.64, "Zr": 1.64, "Ti": 1.44, "Ni": -0.17, "Pd": -0.62, "As": -0.9}, "charges_of_unlike_sites_e": {"Ni1": -0.12, "Ni2": -0.14, "Ni3": -0.26, "As1": -0.66, "As2": -0.91, "As3": -1.1, "As4": -0.92}, "mean_basin_volumes_Å3": {"Hf": 13.5, "Zr": 13.6, "Ti": 10.3, "Ni": 13.1, "Pd": 16.9, "As": 20.3}}, "structure": {"cell": {"a": 6.347, "b": 3.772, "c": 7.304, "beta": 90.68}, "sites": [["Hf", "1a", 0, 0, 0], ["Zr", "1b", 0.0675, 0.5, 0.3739], ["Ti", "1a", 0.5098, 0, 0.8649], ["Ni", "1a", 0.4009, 0, 0.2408], ["Ni", "1a", 0.905, 0, 0.6259], ["Ni", "1b", 0.6904, 0.5, 0.1206], ["Pd", "1b", 0.1746, 0.5, 0.7474], ["As", "1a", 0.3257, 0, 0.5543], ["As", "1a", 0.7647, 0, 0.3154], ["As", "1b", 0.313, 0.5, 0.068], ["As", "1b", 0.7677, 0.5, 0.7886]], "relaxed_in": "r²SCAN", "starting_structure": "a calculated one from the Open Quantum Materials Database"}, "ground_state": {"method": "r²SCAN", "program": "our DFT code", "energy_above_hull_meV_per_atom": 37, "magnetic_order": "none"}, "notes_on_the_results": {"notes": ["The remaining notes are on the crystal's structure and ground state.", "The ground state's bands, in r²SCAN, touch or overlap only slightly, and that functional can close a real gap."]}, "run_times": {"this_property": ["Our DFT code, r²SCAN single point with Bader charges (11 atoms, 500 k-points): 58 s on 16 vCPUs (Intel Xeon)."]}}